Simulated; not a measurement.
{"formula": "Cu2ZnSiSe4", "space_group": "I-42m", "property": "lattice thermal conductivity", "of": {"temperature_K": 600}, "method": {"name": "the phonons' Boltzmann equation with three-phonon, four-phonon and isotope scattering, and wave-like tunnelling between branches, on forces from r²SCAN", "program": "The DFT code, phono3py 4.13 and FourPhonon 1.3, with our own scripts for the force constants", "known_error": "In our test of r²SCAN near 300 K on 7 crystals with such strongly damped phonons, it was typically a factor of 1.4 from the measured value, and mostly too low."}, "notes": ["The crystal is taken as perfectly ordered, and any mixing of its elements on one kind of site, as in a solid solution, would usually lower the conductivity, and greatly if their masses differ widely.", "The conductivity is a mean over directions, for the perfect lattice as it is at 0 K, whether or not that survives to this temperature.", "The force constants were fitted to the forces in 140 randomly displaced supercells, with Born charges found by perturbation theory with r²SCAN.", "The strongest bonds set the cubic forces' share, which says little of a loosely held atom.", "The carriers' medians are weighted by the heat that each mode carries, and that of the free path needn't be the product of the other two. These medians follow whichever modes still carry the heat, so more scattering can raise them.", "Branches are counted from the lowest at each wavevector.", "The phonons' mesh has 1,210 wavevectors, and a listed mode's share of the heat is that of all its equivalent wavevectors together. The modes nearest Γ also stand for the longer waves that the mesh misses, so their shares, and those of the lowest frequencies, depend on the mesh. The four-phonon rates are sampled at random, so the lifetime and share of a mode that is scattered mostly that way can be far off.", "Tunnelling between branches is in the conductivity, and is left out of the shares of the heat and of the medians.", "The grains' walls are taken to scatter every phonon. The values by axis within one grain have the bulk crystal's tunnelling.", "Wavevectors q are in the reciprocal axes of the conventional cell.", "The remaining notes are on the crystal's structure and ground state.", "r²SCAN puts Cu's and Ag's filled d levels too high, so such a compound's gap is typically 0.6 to 1.1 eV too narrow, and can close."], "caution": "Some of these results are doubtful; see the notes after them.", "structure": {"cell": {"a": 5.521, "c": 11.083}, "sites": [["Cu", "4d", 0, 0.5, 0.25], ["Zn", "2a", 0, 0, 0], ["Si", "2b", 0, 0, 0.5], ["Se", "8i", 0.2367, 0.2367, 0.3748]], "relaxed_in": "r²SCAN", "starting_structure": "a calculated one from the Materials Project"}, "values": {"conductivity_W_per_m_K": 2.5, "conductivity_by_axis_W_per_m_K": {"a": 2.6, "b": 2.6, "c": 2.4}, "isotopically_pure_conductivity_W_per_m_K": 2.5, "conductivity_in_100_nm_grains_W_per_m_K": 1.5, "conductivity_by_axis_within_one_100_nm_grain_W_per_m_K": {"a": 1.6, "b": 1.6, "c": 1.3}, "frequency_below_which_heat_is_carried_in_100_nm_grains_cm-1": {"50%": 41, "90%": 91}, "percent_of_heat_by_the_lowest_three_branches_in_100_nm_grains": 79, "lattice_thermal_diffusivity_mm2_per_s": 1.3, "isochoric_heat_capacity_MJ_per_m3_K": 1.92, "heat_carriers": {"median_free_path_nm": 75, "median_speed_km_per_s": 2.4, "median_lifetime_ps": 22, "percent_of_heat_capacity_that_carries_half_the_heat": 0.27}, "frequency_below_which_heat_is_carried_cm-1": {"50%": 30, "90%": 75}, "percent_of_heat_by_frequency_cm-1": {"0 to 20": 22, "20 to 30": 28, "30 to 40": 18, "40 to 50": 11, "50 to 60": 7, "60 to 70": 3, "70 to 80": 3, "80 to 90": 2, "90 to 100": 1, "over 100": 5}, "percent_of_heat_by_branch": {"1": 35, "2": 29, "3": 24, "4": 1, "5": 1, "6": 4, "7 to 24": 6}, "modes_that_carry_the_most_heat": [{"branch": 3, "at": "q = (1/11, 0, 0)", "equivalent_wavevectors": 4, "frequency_cm-1": 24, "speed_km_per_s": 4.3, "lifetime_ps": 65, "percent_of_heat": 7.3}, {"branch": 2, "at": "q = (1/11, 0, 0)", "equivalent_wavevectors": 4, "frequency_cm-1": 16, "speed_km_per_s": 2.7, "lifetime_ps": 120, "percent_of_heat": 5.3}, {"branch": 3, "at": "q = (1/11, 0, 1/5)", "equivalent_wavevectors": 8, "frequency_cm-1": 38, "speed_km_per_s": 4.4, "lifetime_ps": 21, "percent_of_heat": 4.6}, {"branch": 1, "at": "q = (1/11, 0, 1/5)", "equivalent_wavevectors": 8, "frequency_cm-1": 15, "speed_km_per_s": 1.8, "lifetime_ps": 120, "percent_of_heat": 4.5}, {"branch": 1, "at": "q = (1/11, 0, 0)", "equivalent_wavevectors": 4, "frequency_cm-1": 15, "speed_km_per_s": 2.6, "lifetime_ps": 92, "percent_of_heat": 3.9}, {"branch": 3, "at": "q = (0, 0, 1/5)", "equivalent_wavevectors": 2, "frequency_cm-1": 26, "speed_km_per_s": 4.2, "lifetime_ps": 49, "percent_of_heat": 3.0}, {"branch": 2, "at": "q = (0, 0, 1/5)", "equivalent_wavevectors": 2, "frequency_cm-1": 16, "speed_km_per_s": 2.6, "lifetime_ps": 130, "percent_of_heat": 2.9}, {"branch": 1, "at": "q = (0, 0, 1/5)", "equivalent_wavevectors": 2, "frequency_cm-1": 16, "speed_km_per_s": 2.6, "lifetime_ps": 130, "percent_of_heat": 2.9}], "heat_capacity_weighted_anharmonic_linewidth_percent_of_frequency": 5.2, "that_linewidth_without_four_phonon_scattering_percent": 3.5, "cubic_forces_at_classical_thermal_displacements_percent_of_harmonic": 29, "four_phonon_percent_of_heat_carrying_phonons_scattering": 24, "tunnelling_percent_of_conductivity": 7}, "ground_state": {"method": "r²SCAN", "program": "dft", "energy_above_hull_meV_per_atom": 6, "magnetic_order": "none"}, "notes_on_the_results": {"notes": ["The conductivity would be 31% higher without four-phonon scattering, and unchanged in the relaxation-time approximation.", "Our own correction for the longest sound waves, which phono3py's mesh samples poorly, gives 17% of the conductivity.", "Tunnelling isn't calculated again for the mean values without four-phonon scattering, with one isotope of each element and in grains, but is held at 0.18 W/(m K).", "By the fitted force constants, the lowest optical mode at Γ is 64 cm⁻¹, moving the atoms mostly perpendicular to c, with 39% of its kinetic energy on Se, 31% on Cu and 28% on Zn; and the lowest mode of the waves that double the cell, at q = (1/2, 1/2, 0), is 48 cm⁻¹, moving the atoms mostly perpendicular to c, with 55% of its kinetic energy on Cu and 45% on Se.", "At 600 K its phonons are strongly damped. Heat then also shifts their frequencies, which is left out, and can change the value by a third or more.", "A separate calculation of its harmonic spectrum, by frozen waves, found no imaginary mode at its own wavevectors.", "The remaining notes are on the crystal's structure and ground state.", "Another structure of this formula, one from the Materials Project in space group I-4, lies 6 meV per atom below the crystal."]}, "run_times": {"this_property": ["Drawing of randomly displaced supercells: 1 s on 4 vCPUs (AMD EPYC).", "r²SCAN single point, 64 runs: from 11 s (40 atoms, 9 k-points) to 34 s (40 atoms, 24 k-points) on 16 vCPUs, summing to 20 min.", "r²SCAN single point, 80 runs: from 21 s (24 atoms, 9 k-points) to 52 s (32 atoms, 12 k-points) on 4 vCPUs (AMD EPYC), summing to 50 min.", "r²SCAN DFPT permittivity and Born charges with their ground state (8 atoms, 245 k-points, 980-point k-mesh for the density and further k-points of its own for the field's response): 49 s on 16 vCPUs (AMD EPYC).", "phono3py and FourPhonon, phonon Boltzmann transport with three-phonon scattering and randomly sampled four-phonon processes, after a fit of force constants to given forces (8 atoms, 1,210 three-phonon q-points): 2.6 min on 16 vCPUs (AMD EPYC).", "Together these used 9.7 vCPU-hours."]}}